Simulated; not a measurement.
{"formula": "La2PtIn8", "space_group": "P4/mmm", "property": "relaxed structure and formation energy", "method": {"name": "r²SCAN", "program": "dft", "known_error": "On alloys and other crystals with few anions or none in our tests, it missed measured formation enthalpies by 0.05 eV per atom and volumes by 1.5% on average. Its competing phases and elements may have used any of our builds. Put on one zero, their energies agreed within 0.13 meV per atom in nine of ten, but about one magnetic run in fifty ended in another state."}, "notes": ["A learned potential took the relaxation's first steps, and DFT finished it. No distortion of lower symmetry was looked for, except any that an order of spins or orbitals brings, so the crystal may be unstable against one.", "The values with spin–orbit coupling rest on a further run, with no atom moved. All the others leave it out.", "The hull is built from a list of measured and predicted phases of these elements, in the same method. Most of those were relaxed by a learned potential and then loosely by DFT, which in a few left the potential's cell as it was.", "In our tests the cohesive energies of 22 transition metals missed by 0.4 eV per atom on average, and a compound carries its elements' errors in proportion.", "The states at the Fermi level are averaged over about 0.1 eV.", "A label such as In1 counts that element's sites, in the structure's order.", "The formation energy is relative to double hcp La, fcc Pt and tetragonal In.", "Our list of phases has no other structure of this formula, so none was compared."], "values": {"formation_energy_eV_per_atom": -0.606, "energy_above_hull_meV_per_atom": 1, "cohesive_energy_eV_per_atom": 3.58, "band_gap_eV": 0.0, "states_at_fermi_level_per_eV_per_atom": 0.37, "unenhanced_sommerfeld_coefficient_mJ_per_K2_per_mol_of_atoms": 0.88, "density_g_per_cm3": 8.24, "volume_Å3_per_atom": 25.48, "magnetic_order": "none", "formation_energy_with_spin_orbit_eV_per_atom": -0.605, "band_gap_with_spin_orbit_eV": 0.0, "states_at_fermi_level_with_spin_orbit_per_eV_per_atom": 0.37, "dimensions_of_bonding": 3, "is_polar": false, "nearest_neighbours_Å": {"Pt–In": 2.81, "In–In": 2.99, "La–In": 3.31}, "neighbours": {"La": "12 In (4 at 3.31 and 8 at 3.37 Å)", "Pt": "8 In at 2.81 Å [cube]", "In1": "8 In (4 at 3.37 and 4 at 3.39 Å) and 4 La at 3.37 Å [cuboctahedron]", "In2": "8 In (4 at 3.29 and 4 at 3.39 Å) and 4 La at 3.37 Å [cuboctahedron]", "In3": "2 Pt at 2.81 Å, 7 In (1 at 2.99, 2 at 3.29 and 4 at 3.37 Å) and 2 La at 3.31 Å"}, "shortest_distances_of_other_pairs_Å": {"La–Pt": 3.79}, "lowest_mixture_of_other_formulas": [{"formula": "LaIn3", "space_group": "P6_3/mmc", "share_of_atoms": 0.545, "formation_energy_eV_per_atom": -0.598, "structure_is_by_analogy": true}, {"formula": "LaPt2In7", "space_group": "I4/mmm", "share_of_atoms": 0.455, "formation_energy_eV_per_atom": -0.617, "structure_is_by_analogy": true}], "energy_above_that_mixture_meV_per_atom": 1}, "structure": {"cell": {"a": 4.761, "c": 12.362}, "sites": [["La", "2g", 0, 0, 0.3068], ["Pt", "1a", 0, 0, 0], ["In", "2e", 0, 0.5, 0.5], ["In", "2h", 0.5, 0.5, 0.3048], ["In", "4i", 0, 0.5, 0.121]], "relaxed_in": "r²SCAN", "before_relaxation": {"source": "a calculated one from the Alexandria database", "space_group": "P4/mmm", "cell": {"a": 4.777, "c": 12.461}, "sites": [["La", "2g", 0, 0, 0.3057], ["Pt", "1a", 0, 0, 0], ["In", "2e", 0, 0.5, 0.5], ["In", "2h", 0.5, 0.5, 0.3086], ["In", "4i", 0, 0.5, 0.1216]]}}, "notes_on_the_results": {"notes": ["The relaxed crystal is itself among the listed phases, one built by analogy with a form of Ce₂PtIn₈.", "No lower state came from starting with parallel or opposed spins."]}, "run_times": {"relaxation_and_ground_state": ["The learned potential PET-MAD, first guess at the structure, which DFT may not use (11 atoms): 12 s on 4 vCPUs (Intel Xeon).", "r²SCAN single point, 6 runs (11 atoms): from 11 s (32 k-points, spin-polarised) to 29 s (128 k-points, spin-polarised, light settings) on 4 vCPUs (AMD EPYC), summing to 2.0 min.", "r²SCAN single point, 4 runs (22 atoms, 64 k-points, spin-polarised, light settings): 12 to 25 s each on 16 vCPUs (AMD EPYC), summing to 64 s.", "r²SCAN relaxation (11 atoms, 128 k-points, 5 steps): 10 s on 16 vCPUs (AMD EPYC).", "r²SCAN single point with band energies (11 atoms, 192 k-points, bands at 102 k-points): 14 s on 16 vCPUs (AMD EPYC).", "r²SCAN single point with density of states (11 atoms, 72 k-points, 576-point k-mesh for the density of states): 23 s on 4 vCPUs (AMD EPYC).", "r²SCAN+SOC single point with density of states (11 atoms, 72 k-points, 576-point k-mesh for the density of states): 24 s on 16 vCPUs (AMD EPYC).", "Together these used 40 vCPU-minutes."]}}